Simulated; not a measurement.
{"formula": "BaMnS2", "space_group": "Pnma", "property": "electronic permittivity and Born charges", "method": {"name": "HSE06 perturbation theory, with the ions held, on the structure from r²SCAN+rVV10, in its magnetic order and averaged over that order's domains", "program": "dft", "known_error": "In our tests of HSE06 on 15 magnetic insulators, beside four in which it gave no value or didn't finish, the electronic permittivity was typically 6% from the measured one, and no crystal's mean error was much over 10%, except in two compounds of Eu, whose values were 20 and 51% too high."}, "notes": ["The indices and the reflectance, at normal incidence, hold well below the gap and above the vibrations, and the polarisability is by Clausius and Mossotti's relation. A single permittivity is a mean over directions, and the single index and the reflectance follow from the mean electronic permittivity. The principal indices are listed lowest first, and the birefringence is their spread.", "Tensors have x along a and y in the plane of a and b, and a Born tensor is that of the atom at its site's listed position, with a row for each direction of the field. An element's sites are numbered in the structure's order.", "The structure's stability wasn't tested in HSE06.", "The remaining notes are on the crystal's structure and ground state.", "Without a U, the gap in r²SCAN+rVV10 of a compound with moments on an open d shell can be several times too narrow.", "r²SCAN+rVV10 can choose the wrong magnetic order, or give one to a crystal that really has none."], "caution": "Some of these results are doubtful; see the notes after them.", "values": {"electronic_permittivity": 5.07, "refractive_index": 2.25, "principal_refractive_indices": [2.233, 2.258, 2.267], "birefringence": 0.034, "reflectance_below_the_gap": 0.148, "electronic_polarisability_Å3_per_formula_unit": 13.7, "electronic_permittivity_tensor": [[4.99, 0, 0], [0, 5.14, 0], [0, 0, 5.1]], "born_charges_e": [{"site": "Ba", "mean": 2.71, "tensor": [[2.56, 0, 0], [0, 2.67, 0], [0, 0, 2.89]]}, {"site": "Mn", "mean": 1.83, "tensor": [[1.72, 0, 0], [0, 2.05, 0], [0, 0, 1.71]]}, {"site": "S1", "mean": -2.24, "tensor": [[-2.64, 0, -0.4], [0, -1.78, 0], [-0.2, 0, -2.29]]}, {"site": "S2", "mean": -2.3, "tensor": [[-1.64, 0, 0], [0, -2.94, 0], [0, 0, -2.31]]}]}, "structure": {"cell": {"a": 6.96, "b": 4.102, "c": 13.968}, "sites": [["Ba", "4c", 0.2487, 0.25, 0.1261], ["Mn", "4c", 0.2506, 0.25, 0.8626], ["S", "4c", 0.001, 0.25, 0.7497], ["S", "4c", 0.2502, 0.25, 0.451]], "relaxed_in": "r²SCAN+rVV10", "starting_structure": "a calculated one from the Materials Project"}, "ground_state": {"method": "r²SCAN+rVV10", "program": "dft", "energy_above_hull_meV_per_atom": 0, "magnetic_order": "antiferromagnetic"}, "notes_on_the_results": {"notes": ["The field's k-mesh was a little too coarse. So HSE06's response is corrected by half of the change that PBEsol+U shows from that mesh to a converged one, since HSE06's electronic permittivity changed by about that share in our tests. Uncorrected, the mean electronic permittivity is 5.00.", "The remaining notes are on the crystal's structure and ground state.", "The crystal's structure is within 0.1 Å of space group Cmcm."]}, "run_times": {"this_property": ["HSE06 single point (32 atoms, 6 k-points, spin-polarised): 6.7 min on 16 vCPUs (AMD EPYC).", "HSE06 DFPT permittivity and Born charges with their ground state (32 atoms, 6 k-points, spin-polarised): 47 min on 32 vCPUs (AMD EPYC).", "PBEsol+U single point, 2 runs (32 atoms, spin-polarised): 25 s (18 k-points) and 53 s (48 k-points) on 16 vCPUs (AMD EPYC).", "PBEsol+U single point with band energies, 2 runs (32 atoms, 48 k-points, spin-polarised): 51 s (bands at 5 k-points) and 85 s (bands at 46 k-points) on 16 vCPUs (AMD EPYC).", "PBEsol+U DFPT permittivity and Born charges with their ground state (32 atoms, 6 k-points, spin-polarised): 3.2 min on 16 vCPUs (AMD EPYC).", "PBEsol+U DFPT permittivity and Born charges with their ground state (32 atoms, 24 k-points, 48-point k-mesh for the field's response in a reduced basis, spin-polarised): 8.4 min on 32 vCPUs (AMD EPYC).", "Together these used 33 vCPU-hours."]}}